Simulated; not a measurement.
{"formula": "Rb2GeBr2Cl4", "space_group": "I4/mmm", "property": "spin–orbit splittings at the band edges", "method": {"name": "r²SCAN with spin–orbit coupling", "program": "dft", "known_error": "In our tests on 11 semiconductors with no atom heavier than tellurium, r²SCAN's split-off energies were typically 5% under the measured ones (in Carrier and Wei, arXiv:cond-mat/0403409), while its gaps are usually too narrow, and its spin splittings have had only one test against measurement (Sakano et al., arXiv:1205.3005)."}, "notes": ["The bands, and so the gap, were made self-consistent with spin–orbit coupling, with no atom moved.", "The crystal has an inversion, which with time reversal keeps every level twofold, so no band's spins are split.", "The remaining notes are on the crystal's structure and ground state.", "The gap of a halide in r²SCAN+rVV10 is typically 25 to 35% too narrow, by our tests."], "values": {"r²SCAN_gap_without_the_coupling_eV": 1.69, "r²SCAN_gap_with_the_coupling_eV": 1.59, "valence_top_at": "Γ", "conduction_bottom_at": "Γ", "valence_spin_splitting_meV": 0, "valence_spin_splitting_coefficient_α_eV_Å": 0, "conduction_spin_splitting_meV": 0, "conduction_spin_splitting_coefficient_α_eV_Å": 0}, "structure": {"cell": {"a": 7.117, "c": 9.954}, "sites": [["Rb", "4d", 0, 0.5, 0.25], ["Ge", "2a", 0, 0, 0], ["Br", "4e", 0, 0, 0.2485], ["Cl", "8h", 0.23, 0.23, 0]], "relaxed_in": "r²SCAN+rVV10", "starting_structure": "a calculated one from the Alexandria database"}, "ground_state": {"method": "r²SCAN+rVV10", "program": "dft", "energy_above_hull_meV_per_atom": 6, "magnetic_order": "none"}, "notes_on_the_results": {"notes": ["Without the coupling, neither edge is a threefold level that lies clear of the other bands, so no split-off energy is given."]}, "run_times": {"this_property": ["r²SCAN single point, 2 runs (9 atoms): 7 s (144 k-points) and 8 s (75 k-points) on 4 vCPUs (Intel Xeon).", "r²SCAN single point with band energies, 2 runs (9 atoms, 75 k-points): 9 s (bands at 10 k-points) and 16 s (bands at 37 k-points) on 4 vCPUs (Intel Xeon).", "r²SCAN+SOC single point with band energies (9 atoms, 75 k-points, with a search for the band edges over many further k-points): 15 s on 16 vCPUs (Intel Xeon).", "Together these used 6.7 vCPU-minutes."]}}